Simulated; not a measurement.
{"formula": "TlFeC3O4N", "space_group": "P2_13", "property": "relaxed structure and formation energy", "method": {"name": "r²SCAN", "program": "our DFT code", "known_error": "On oxides and halides in our tests, it missed measured formation enthalpies by 0.07 eV per atom and volumes by 1% on average. Its competing phases and elements may have used any of our builds. Put on one zero, their energies agreed within 0.13 meV per atom in nine of ten, but about one magnetic run in fifty ended in another state."}, "notes": ["The values with spin–orbit coupling rest on a further run, with no atom moved. All the others leave it out. In our tests on six compounds, our DFT code and VASP differed by 0.01 eV per atom on average in the coupling's effect on the formation energy.", "The hull is built from a list of measured and predicted phases of these elements, in the same method. Most of those were relaxed by a learned potential and then loosely by DFT, which in a few left the potential's cell as it was.", "In our tests the cohesive energies of 22 transition metals missed by 0.4 eV per atom on average, and a compound carries its elements' errors in proportion.", "Without spin–orbit coupling, which lowers free atoms of Tl, Pb, Bi and Po, the cohesive energy is too high.", "A label such as O1 counts that element's sites, in the structure's order.", "Our list of phases has no other structure of this formula, so none was compared.", "The gap in r²SCAN is typically 20 to 30% too narrow, by our tests.", "With spin–orbit coupling a gap in r²SCAN is usually too narrow, so it needn't be nearer the real one than the gap without."], "caution": "Some of these results are doubtful; see the notes after them.", "structure": {"cell": {"a": 8.855}, "sites": [["Tl", "4a", 0.0615, 0.0615, 0.0615], ["Fe", "4a", 0.557, 0.557, 0.557], ["C", "12b", 0.0613, 0.9115, 0.6396], ["O", "4a", 0.7412, 0.7412, 0.7412], ["O", "12b", 0.0688, 0.8895, 0.7681], ["N", "4a", 0.6642, 0.6642, 0.6642]], "relaxed_in": "r²SCAN", "before_relaxation": {"source": "a measured one from the Crystallography Open Database", "space_group": "P2_13", "cell": {"a": 8.853}, "sites": [["Tl", "4a", 0.0657, 0.0657, 0.0657], ["Fe", "4a", 0.5578, 0.5578, 0.5578], ["C", "12b", 0.0633, 0.9061, 0.6422], ["O", "4a", 0.745, 0.745, 0.745], ["O", "12b", 0.0631, 0.8823, 0.77], ["N", "4a", 0.6659, 0.6659, 0.6659]]}}, "values": {"formation_energy_eV_per_atom": -0.555, "energy_above_hull_meV_per_atom": 450, "cohesive_energy_eV_per_atom": 5.13, "band_gap_eV": 2.84, "gap_is_direct": true, "least_direct_gap_eV": 2.84, "density_g_per_cm3": 3.58, "volume_Å3_per_atom": 17.36, "magnetic_order": "none", "formation_energy_with_spin_orbit_eV_per_atom": -0.537, "band_gap_with_spin_orbit_eV": 2.71, "least_direct_gap_with_spin_orbit_eV": 2.73, "dimensions_of_bonding": 3, "is_polar": false, "nearest_neighbours_Å": {"C–O": 1.16, "O–N": 1.18, "Fe–N": 1.64, "Tl–O": 3.01}, "neighbours": {"Tl": "3 O at 3.01 Å [TlO₃, with angles of 66°; 3 more O at 3.57 Å]", "Fe": "1 N at 1.64 Å and 3 C at 1.76 Å [FeNC₃ tetrahedron, angles 100 to 118°]", "C": "1 O at 1.16 Å and 1 Fe at 1.76 Å (O–C–Fe 178°)", "O1": "1 N at 1.18 Å", "O2": "1 C at 1.16 Å and 1 Tl at 3.01 Å (C–O–Tl 140°)", "N": "1 O at 1.18 Å and 1 Fe at 1.64 Å (O–N–Fe 180°)"}, "shortest_distances_of_other_pairs_Å": {"Tl–N": 3.27, "Tl–Fe": 3.54}, "lowest_mixture_of_other_formulas": [{"formula": "TlFe(CO3)2", "space_group": "R-3", "share_of_atoms": 0.333, "formation_energy_eV_per_atom": -1.43, "structure_is_by_analogy": true}, {"formula": "Tl2CO3", "space_group": "C2/m", "share_of_atoms": 0.2, "formation_energy_eV_per_atom": -1.226, "structure_is_from": "the Materials Project"}, {"formula": "C", "share_of_atoms": 0.2}, {"formula": "Fe2O3", "space_group": "R-3c", "share_of_atoms": 0.167, "formation_energy_eV_per_atom": -1.688, "structure_is_from": "the Materials Project"}, {"formula": "N2", "space_group": "Pa-3", "share_of_atoms": 0.1, "formation_energy_eV_per_atom": -0.016, "structure_is_from": "the Materials Project"}], "energy_above_that_mixture_meV_per_atom": 450}, "measured": ["Measured at an unlisted temperature: a = 8.853 Å (Clarkson et al., Acta Crystallographica C, 1992; COD 2001033). The relaxed volume is 0.1% larger. In the measured cell, the relaxed fractional coordinates put every atom within 0.09 Å of its measured place.", "Measured: volume 17.35 Å³/atom (diffraction)."], "notes_on_the_results": {"notes": ["DFT reaches this structure both by itself and after a learned potential has taken the relaxation's first steps. No distortion of lower symmetry was looked for, except any that an order of spins or orbitals brings, so the crystal may be unstable against one.", "The formation energy is relative to hcp Tl, ferromagnetic bcc Fe, graphite, O₂ molecules and N₂ molecules.", "The relaxed crystal is itself among the listed phases, one from the Materials Project, and the Materials Project or the COD lists a sample in its space group.", "No lower state came from starting with parallel or opposed spins.", "The band gap is direct, at a point near k = (0.43, 0, 0). The valence bands are as high at a point near k = (0.3, 0.3, 0.2), to within 0.01 eV. The conduction bands are as low at a point near k = (0.15, 0, 0), to within 0.01 eV. Here k is in the reciprocal axes of the conventional cell.", "Its band edges weren't searched for again with spin–orbit coupling, so its gap with that may be too wide."]}, "run_times": {"relaxation_and_ground_state": ["The learned potential PET-OMat, first guess at the structure, which DFT may not use (40 atoms): 14 s on 4 vCPUs (Intel Xeon).", "Our DFT code, r²SCAN single point, 6 runs (spin-polarised): from 7 s (40 atoms, 3×3×3 k-mesh) to 49 s (80 atoms, 16 k-points, light settings) on 16 vCPUs, summing to 2.4 min.", "Our DFT code, r²SCAN single point, 2 runs (40 atoms, 3×3×3 k-mesh): 22 s (light settings) and 28 s on 4 vCPUs (Intel Xeon).", "Our DFT code, r²SCAN relaxation, 3 runs (40 atoms): from 7 s (54 k-points, 2 steps) to 39 s (3×3×3 k-mesh, 9 steps) on 16 vCPUs, summing to 60 s.", "Our DFT code, r²SCAN single point with band energies, 3 runs (40 atoms, 3×3×3 k-mesh): from 7 s (bands at 12 k-points) to 19 s (bands at 50 k-points) on 16 vCPUs (AMD EPYC), summing to 39 s.", "Our DFT code, r²SCAN+SOC single point with band energies, 2 runs (40 atoms, 3×3×3 k-mesh, bands at 11 k-points): 32 to 51 s each on 16 vCPUs (Intel Xeon).", "Together these used 92 vCPU-minutes."]}}